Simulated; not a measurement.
{"material": "amorphous Hf₄₆La₃₉Zr₁₅ oxide", "nominal_atomic_percent": {"Hf": 16.4, "La": 13.9, "O": 64.35, "Zr": 5.35}, "how_its_cells_were_made": "The learned potential PET-MAD-S 1.6 cooled 6 melts of about 100 atoms (starting temperature 4400 to 4500 K) at 96 to 99 K/ps, with its pressure corrected to DFT's, to 45% of their starting temperature, and then to 300 K in a few ps. VASP, in r²SCAN+rVV10 without spin, then relaxed each glass's atoms and volume at 0 K. Springs kept the hot anions from pairing. So fast a quench leaves more disorder than a real glass has, and the composition may really crystallise or unmix.", "cell": "Number 5 of 6. One cell's values scatter about the glass's.", "atoms_in_the_cell": {"Hf": 16, "La": 14, "O": 65, "Zr": 6}, "structure": {"method": "A learned potential's quench, last relaxed in r²SCAN+rVV10 by our DFT code.", "cubic_cell_side_angstrom": 11.117, "positions_angstrom": {"Hf": [[9.67, 5.85, 2.45], [1.11, 7.81, 1.27], [3.3, 5.28, 10.54], [8.75, 7.61, 8.99], [3.39, 8.93, 4.24], [9.39, 5.98, 6.22], [5.57, 10.62, 1.81], [6.86, 5.71, 0.54], [0.07, 9.54, 9.9], [1.32, 5.56, 4.42], [4.16, 6.38, 6.06], [0.29, 1.99, 9.75], [10.31, 0.64, 1.74], [8.02, 0.12, 4.22], [11.07, 5.32, 9.93], [2.28, 11.0, 1.54]], "La": [[1.1, 3.49, 1.65], [1.33, 7.48, 7.62], [6.45, 9.06, 6.92], [4.41, 8.49, 10.0], [4.2, 1.8, 4.38], [4.03, 1.32, 10.04], [10.96, 9.06, 4.5], [7.57, 2.35, 1.17], [2.7, 3.57, 7.54], [0.02, 2.14, 4.93], [7.23, 3.95, 4.41], [6.26, 4.62, 8.66], [2.36, 11.06, 6.95], [6.47, 7.5, 3.51]], "O": [[1.09, 6.34, 2.58], [3.15, 6.65, 4.11], [10.45, 4.14, 6.19], [4.1, 7.58, 7.72], [4.67, 4.76, 7.04], [4.7, 9.06, 2.73], [1.27, 3.81, 10.45], [6.5, 9.28, 0.48], [8.59, 0.01, 0.69], [1.74, 1.25, 0.19], [5.02, 8.16, 5.29], [6.11, 0.76, 0.11], [2.5, 3.98, 3.8], [6.44, 11.0, 5.61], [7.28, 9.64, 2.95], [0.91, 1.08, 2.76], [10.27, 7.88, 2.2], [7.89, 10.92, 8.1], [8.88, 9.86, 5.59], [8.76, 1.5, 5.94], [10.83, 4.43, 3.51], [6.55, 0.94, 2.98], [10.45, 0.2, 9.49], [0.2, 10.97, 5.83], [2.72, 7.19, 0.24], [10.3, 9.02, 8.05], [8.09, 7.33, 7.05], [8.06, 6.05, 9.99], [9.05, 9.05, 10.46], [6.58, 3.88, 10.97], [10.25, 6.25, 8.19], [7.37, 2.5, 8.38], [1.85, 9.47, 8.97], [1.98, 1.61, 8.74], [10.57, 5.24, 0.74], [3.22, 4.45, 1.2], [5.42, 10.63, 8.9], [2.25, 5.64, 6.28], [1.89, 9.18, 2.72], [5.51, 5.58, 4.61], [1.87, 5.72, 9.09], [11.07, 6.84, 5.4], [5.16, 6.15, 10.32], [6.92, 8.51, 9.13], [4.38, 1.55, 7.56], [5.38, 3.46, 2.99], [0.12, 7.5, 10.46], [6.05, 2.53, 5.67], [9.64, 10.27, 2.99], [8.59, 6.16, 4.31], [10.12, 3.63, 9.21], [4.07, 3.7, 9.53], [7.96, 4.59, 6.72], [10.7, 1.71, 7.59], [8.01, 7.13, 1.59], [1.95, 8.75, 5.72], [3.89, 0.74, 2.31], [2.15, 2.04, 5.81], [3.73, 10.29, 0.31], [9.19, 1.64, 3.17], [5.43, 6.22, 1.89], [8.05, 4.62, 2.03], [10.31, 2.21, 0.53], [3.59, 10.73, 4.99], [0.41, 9.98, 0.78]], "Zr": [[4.18, 5.01, 2.94], [9.17, 3.05, 7.48], [6.31, 1.23, 7.16], [9.75, 10.94, 7.22], [8.67, 9.09, 1.45], [7.24, 10.45, 10.07]]}}, "density": {"method": "The volume that VASP's r²SCAN+rVV10 gave after the learned potential's quench.", "known_error": "It was 4% from the measured density (root mean square) in 45 oxide glasses and dense films.", "g_per_cm3": 7.72}, "thermal_conductivity": {"method": "Calculated by the harmonic theory of Allen and Feldman, in r²SCAN+rVV10 without spin, by our plane-wave PAW DFT code. That relaxed the cell's atoms again at its volume, to 0.003 eV/Å, and found its force constants by perturbation theory, at 500 eV and Γ. They were interpolated to 4×4×4 wavevectors, with the long-ranged forces of the Born charges. A mode's diffusivity sums its couplings to the others by the heat flux, and we gave that sum's delta function a Gaussian's standard deviation of 0.99 meV, which is four spacings of the lower half of the modes. The modes have Bose–Einstein statistics, and the structure is frozen at every temperature. Anharmonicity, the long free paths of sound waves, any electrons' heat and a film's interfaces are left out.", "known_error": "It usually reads low, and it failed its check on films. For about 55 bulk oxide glasses at room temperature, it gave a median 0.8 of the measured value, and 0.65 to 1.1 for eight in ten. About a quarter of those were measured as diffusivities, which we multiplied by our own heat capacities. For 19 oxide and nitride films the median was 0.8 too, but that range was 0.5 to 1.6, and it predicted the changes between one laboratory's films no better than assuming none. In–Zn and In–Ga–Zn oxides read 0.45 to 0.75, and no oxide of Hf or Zr could be checked. Other temperatures are nearly unchecked, and the cold values can be much lower still, as Si₃N₄'s was at 100 K.", "at_300_k_w_per_m_k": 0.818, "along_x_y_and_z_at_300_k_w_per_m_k": [0.781, 0.817, 0.857], "by_temperature_w_per_m_k": {"100 K": 0.417, "150 K": 0.574, "200 K": 0.687, "250 K": 0.765, "300 K": 0.818, "400 K": 0.882, "500 K": 0.916, "600 K": 0.936}}, "dielectric_response": {"method": "Perturbation theory in r²SCAN+rVV10 by our DFT code, on a shifted 2×2×2 mesh, with the ions' part from the harmonic modes at Γ. One soft mode can dominate that part in a cell.", "known_error": "These weren't themselves checked against measurements. In 356 oxide cells both constants were a median 2% above those of a method in VASP, whose static constant erred by about 25% against measured oxides. That one was 1.6 to 1.8 times too high for five of nine films with much La or Zr, and only 0.4 to 0.6 of the four highest measured constants, those of Nb₂O₅, SrTa₂O₆, LaLuO₃ and a bismuth borate.", "electronic_dielectric_constant": 4.46, "static_dielectric_constant": 25.4, "mean_born_charges_e": {"Hf": 4.97, "La": 4.25, "O": -2.59, "Zr": 4.93}}, "run_times": ["r²SCAN+rVV10 relaxation, perturbation theory with a field and Allen–Feldman sums in our DFT code (101 atoms): 882 s on 16 vCPUs (AMD EPYC)."]}